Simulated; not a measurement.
{"formula": "In2O3", "space_group": "Ia-3", "property": "point defect", "of": {"defect": "B on O's site"}, "method": {"name": "r²SCAN supercell at one k-point, searched from several starting structures in PBEsol, relaxed in VASP, given its energies by single points in our DFT code, corrected for its size, and set against HSE06's band edges, with VASP's changes of energy in a larger supercell of 160 atoms", "program": "VASP 6.6.1 for the supercells' structures, with our DFT code for their energies, our DFT code for the band edges and the permittivity, and pydefect 0.10.1 for the correction", "known_error": "This sort of defect wasn't checked systematically, but donors' levels deeper than 0.1 eV were 0.4 eV from measured ones on average, and anion vacancies' 0.6 eV; formation energies were 0.5 eV off for Schottky and Frenkel pairs, nearly all in halides, and a like calculation of neutral oxygen vacancies was 0.8 eV off; those tests had no larger supercell. All those tests but the oxygen vacancies' had VASP's energies for the supercells, and not our DFT code's. The cells weren't relaxed again in our DFT code, which would usually change the energies only slightly."}, "notes": ["The remaining notes are on the crystal's structure and ground state.", "The gap of an oxide of Zn, Cd, In or tetravalent Sn in r²SCAN is often half the real one."], "caution": "Some of these results are doubtful; see the notes after them.", "structure": {"cell": {"a": 10.158}, "sites": [["In", "8a", 0, 0, 0], ["In", "24d", 0.2839, 0, 0.25], ["O", "48e", 0.0954, 0.1402, 0.6321]], "relaxed_in": "r²SCAN", "starting_structure": "a measured one from the Crystallography Open Database"}, "values": {"host_band_gap_eV": 2.6, "stable_charges": [3, 2, 1, 0], "further_charges_may_be_stable": true, "transition_levels": [{"charges": "+3/+2", "above_valence_band_eV": 2.37, "below_conduction_band_eV": 0.23, "kind": "shallow donor"}, {"charges": "+2/+1", "above_valence_band_eV": 2.5, "below_conduction_band_eV": 0.1, "kind": "shallow donor"}, {"charges": "+1/0", "above_valence_band_eV": 2.57, "below_conduction_band_eV": 0.03, "kind": "shallow donor"}], "formation_energy_with_fermi_level_at_valence_band_top_eV": {"+3": -4.94, "+2": -2.58, "+1": -0.08, "0": 2.49}, "formation_energy_with_fermi_level_in_mid_gap_eV": null, "growth_for_these_energies": {"favours_the_defect": "most", "chemical_potentials_from_elements_at_0_K_eV": {"B": -2.21, "O": -3.07}, "in_equilibrium_with": ["solid InO from Alexandria", "solid InBO₃ from the Materials Project"]}}, "ground_state": {"method": "r²SCAN", "program": "our DFT code", "energy_above_hull_meV_per_atom": 0, "magnetic_order": "none"}, "notes_on_the_results": {"notes": ["Charges from +3 to −3 were calculated, in a supercell of 80 atoms whose images lie 10.2 Å apart. There, at one mean-value k-point, away from Γ, VASP relaxed 59 defect structures with PBEsol, and then, with r²SCAN, the best at each charge that the defect held. A relaxation stops, often at its first step in the second functional, once it is predicted to gain under 4 meV more in the first or 8 meV in the second, and that gain is counted. One that runs out of steps may have up to 50 meV left. The size correction (after Kumagai and Oba) uses a static permittivity of 10.5.", "Aligned by the mean electrostatic potential, HSE06's valence-band top lies 0.72 eV below r²SCAN's, and its conduction-band bottom 0.21 eV above r²SCAN's, whose gap is 1.66 eV with the supercell's settings. Unless it is said below, a deep level stays put while those edges move, so its depth changes by that edge's shift.", "The formation energies and levels are from single points in our DFT code with r²SCAN, at the same k-point, on the structures that VASP relaxed: the perfect cell's and the defect's at charges of +3, +1, 0, −1, −2 and −3. The elements' energies are our DFT code's too, as the chemical potentials are. The structures, the spins, the orbitals that decide which states count, the band masses and the changes in the larger supercell are VASP's. So are r²SCAN's own gap and band edges above. Any other structure's energy is VASP's, plus the two codes' difference at the nearest of those charges.", "With r²SCAN, VASP also relaxed the states that are stable or nearly so in a larger supercell, of 160 atoms whose images lie 14.4 Å apart, and corrected them likewise. That changed their energies by +0.08 eV at +3. The results include those changes, while the structures and any other state's energy are the first cell's. Counting from the valence-band top, the first cell alone gave (+3/+2) shallow, about 0.23 eV from the conduction-band bottom by a hydrogen-like model; (+2/+1) shallow, about 0.1 eV from the conduction-band bottom by a hydrogen-like model; (+1/0) shallow, about 0.026 eV from the conduction-band bottom by a hydrogen-like model.", "The level (+3/+2) is shallow: no deeper state of its electron was found by a search that began in PBEsol, and a hydrogen-like model with a calculated band mass of 0.21 free-electron masses binds it by roughly 0.23 eV. The level (+2/+1) is shallow: no deeper state of its electron was found by a search that began in PBEsol, and a hydrogen-like model with a calculated band mass of 0.21 free-electron masses binds it by roughly 0.1 eV. The level (+1/0) is shallow: no deeper state of its electron was found by a search that began in PBEsol, and a hydrogen-like model with a calculated band mass of 0.21 free-electron masses binds it by roughly 0.026 eV.", "At a charge of +3, it has 4 O at 1.47 to 1.52 Å, where O had 4 In at 2.14 to 2.23 Å (of which 4 In are now 2.73 to 4.73 Å away), and lies 2.6 Å off the site, and 2 O atoms have moved 0.8 Å off their sites.", "These further numbers aren't settled. A state at a charge of +2 isn't counted, since some of the charge is in a band. If it is counted, then by r²SCAN's own states, at +3, +2, +1, 0, −1, −2 and −3, (+3/+2) lies 0.35 eV inside the conduction band. A carrier in a wide orbital is counted from its band edge there, and moves with it from r²SCAN to HSE06. The energy of so spread an electron depends on the cell. At its one k-point, the perfect crystal's lowest empty level lies 0.92 eV above the conduction-band bottom.", "These numbers aren't settled, and are only for information. In mid-gap the formation energy came out at −1.05 eV.", "With the Fermi level at the valence-band top, the formation energy is 10.70 eV at a charge of −1, 14.00 eV at −2 and 18.28 eV at −3. By these runs those charges are never stable, and in a larger cell the defect may not keep them.", "O₂ is taken as no richer than at 1000 K and 1 bar, and all else is at 0 K. With the Fermi level less than 1.65 eV above the valence-band top its energy is below zero, so it would form until it had pushed the Fermi level back.", "No charge more positive than +3 was calculated, though it may reach one, so a level may be missing, and the formation energy too high. At a charge of +3 it has moved so far that it is really an interstitial beside a vacancy. Only the nearest neighbours are listed, so longer bonds may be left out. HSE06 often makes so wide a gap too narrow, by a few tenths of an eV or, in the widest, by over 2 eV, so levels may lie further from one edge or both than is given, and one just inside the true gap may be missed. The edges' error also passes into the formation energies of charged states, and of those with a shallow or localised carrier.", "The functionals r²SCAN and HSE06 agree that this defect can turn positive (a donor level), and that it is stable at a charge of +3, +2, +1 and 0. A level counts here however deep it is, and needn't dope the crystal. Further charges may be stable in each. Of the levels that can be compared, (+3/+2) differs most: r²SCAN and HSE06 make it shallow by the same hydrogen-like model, and differ by under 1% of the gap. These results aren't independent: the hybrid starts from r²SCAN's structures and spins and tries no other charge, and r²SCAN takes HSE06's band edges. The defect wasn't calculated in DD-RSH-CAM. The programs differ too, since r²SCAN's energies are our DFT code's and a hybrid's are VASP's, which can account for part of any disagreement."]}, "run_times": {"this_property": ["Our DFT code, r²SCAN single point, 8 runs: from 7 s (40 atoms, 3×3×3 k-mesh) to 47 s (80 atoms, 1 k-point, spin-polarised) on 4 vCPUs, summing to 3.2 min.", "Our DFT code, HSE06 single point with band energies (40 atoms, 3×3×3 k-mesh, bands at 4 k-points): 1.7 min on 32 vCPUs (AMD EPYC).", "Our DFT code, r²SCAN single point with band energies (40 atoms, 32 k-points, bands at 4 k-points): 18 s on 4 vCPUs (AMD EPYC).", "Our DFT code, r²SCAN DFPT Γ-point phonons, permittivity and Born charges with their ground state (40 atoms, 3×3×3 k-mesh, further k-points of its own for the field's response): 2.6 min on 16 vCPUs (AMD EPYC).", "pydefect, finite-size charge corrections, 65 runs: 2 to 4 s each on 4 vCPUs, summing to 2.3 min.", "Its runs, timed or not, include those on the perfect crystal, and any on an element, but not those behind its hull of competing phases."]}}